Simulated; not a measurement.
{"formula": "PdCr2S4", "space_group": "Fd-3m", "property": "orbital make-up of the electronic states", "method": {"name": "r²SCAN, with Löwdin's projections of the states", "program": "our DFT code", "known_error": "In our tests on 61 crystals, our DFT code and VASP agreed within 0.05 eV on a centre and 1 point on a share nine times in ten, but another choice of orbitals often changes a share by 10 to 60% of itself, and typically moves a centre by 0.1 eV, or by 0.3 for an early metal's d and 0.7 for a metal's p."}, "notes": ["Our DFT code projects the states on free atoms' orbitals, made orthogonal by Löwdin's method, and our own script averages over energy, so counts and shares are approximate.", "A shell's centre is the mean energy of the middle 80% of its filled states, over all its element's atoms, and its marks are the means around their 10% and 90% points. Its count includes its share of the bonds, so a formally empty shell has one too.", "Energies are from the Fermi level, and states are counted down to −12 eV, or −17 for Cr 3d and S 3p. A shell may have gaps between its marks, so its centre is a mean and needn't be a level. Weight in a distant band can pull a mark far out, and the centre too.", "Densities of states are of both spins, and are converged to about 5%, except beside narrow peaks and in dips. Those at the Fermi level are averaged over about 0.1 eV, so beside a steep edge they take in its tail.", "The rest of the states lies in shells that aren't named, such as most elements' outer s, or in no orbital, as between the atoms. Most metals' empty p shells aren't projected on, so their neighbours' counts and shares take in part of that weight.", "The remaining notes are on the crystal's structure and ground state.", "Without a U, r²SCAN can turn an insulating sulfide or selenide with moments into a metal, as r²SCAN did GaV₄S₈ in our tests, though most such metals had no gap in HSE06 either.", "r²SCAN can give a metal moments that are too large, or that the real one lacks, and can choose the wrong order."], "structure": {"origin_choice": 2, "cell": {"a": 9.968}, "sites": [["Pd", "8a", 0.125, 0.125, 0.125], ["Cr", "16d", 0.5, 0.5, 0.5], ["S", "32e", 0.261, 0.261, 0.261]], "relaxed_in": "r²SCAN", "starting_structure": "a calculated one from the Alexandria database"}, "values": {"filled_shells": {"Pd 4d": {"electrons_per_atom": 8.9, "centre_eV": -2.62, "lower_mark_eV": -4.9, "upper_mark_eV": -0.6}, "Cr 3d": {"electrons_per_atom": 4.7, "centre_eV": -2.29, "lower_mark_eV": -5.8, "upper_mark_eV": -0.8}, "S 3p": {"electrons_per_atom": 4.6, "centre_eV": -3.55, "lower_mark_eV": -5.5, "upper_mark_eV": -1.0}}, "states_at_the_fermi_level_per_eV_per_atom": 0.43, "mean_states_per_eV_per_atom_in_ranges_from_the_fermi_level": {"−1.5 to 0 eV": 0.9, "−0.3 to 0 eV": 0.6, "0 to 0.3 eV": 0.39, "0 to 1.5 eV": 0.19}, "shares_at_the_fermi_level_percent": {"S 3p": 42, "Pd 4d": 30, "Cr 3d": 21, "the rest": 7}, "states_at_the_fermi_level_per_eV_per_atom_of_its_element": {"Pd 4d": 0.9, "Cr 3d": 0.32, "S 3p": 0.32}}, "ground_state": {"method": "r²SCAN", "program": "our DFT code", "energy_above_hull_meV_per_atom": 83, "magnetic_order": "ferrimagnetic"}, "notes_on_the_results": {"notes": ["Within 1.5 eV of the Fermi level the density of states, per eV and atom and averaged over about 0.1 eV, is highest (1.73) at −1.20 eV. It stays above half of that from −2.12 to −1.02 eV, which reaches beyond those 1.5 eV. Unaveraged, it is under 0.002, as in a gap or a very light band, from about +1.09 to +1.29 eV."]}, "run_times": {"this_property": ["Our DFT code, r²SCAN single point with density of states (14 atoms, 6×6×6 k-mesh, 12×12×12 k-mesh for the density of states, spin-polarised): 28 s on 16 vCPUs (AMD EPYC)."]}}